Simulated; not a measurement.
{"property": "migration barrier, by several methods", "host": "SnO2", "host_structure": "rutile", "defect": "interstitial V", "charge": 4, "unpaired_electrons": 1, "definition": "The highest point of the lowest path that was found on which the guest can travel without end in at least one direction, counted from the defect's lowest form (a form is a relaxed local minimum), at a fixed charge and spin. As for diffusion in equilibrium, the path needn't pass through that form, though a guest that starts there has to get out of it first. The guest may take a host atom's site while that atom stays beside it (within 3.3 Å for the lowest form, unless the path has a lower one, and about 4.7 Å on the way, or 0.3 Å more in the larger cell). It leaves out the energy to form the defect, and any trapping at others. That path is r²SCAN's, for travel along [0 0 1]. A rough first look in r²SCAN tried the charges +5, +4, +3 and +2. This one was taken as the lowest of those over part of the gap. It needn't be the stable one at a given Fermi level.", "in_every_method": "The structures are r²SCAN's, in fixed supercells on the host's r²SCAN lattice, and the other methods' values are at those. A method shares the doubts of those that it builds on. There is no zero-point, thermal or spin–orbit term, and the two functionals have no added dispersion term. The number of unpaired electrons is held. A charged cell has a uniform background, and no correction, which would nearly cancel in a barrier.", "check_against_measurements": "The only measured barriers of interstitials in oxides were of H, Li and He in TiO₂, SnO₂ and In₂O₃. The methods agreed far better with each other than with those. The search can miss a lower form or path, which no later method would mend, and a measured barrier can include trapping or be along a harder direction.", "methods": [{"method": "r²SCAN", "program": "dft", "how": "Plane-wave PAW DFT, on the host's r²SCAN lattice, with the supercell fixed and all atoms free. Forms were relaxed from many starts and joined by climbing-image elastic bands, in r²SCAN at 420 eV, in 72 sites with one mean-value k-point. The search then went on from its low forms and hops in 270 sites with one mean-value k-point. In all it took 70 relaxations and 46 bands in r²SCAN. r²SCAN's barrier is from single points on the deciding structures, at 520 eV with 2×2×2 k-points. Those runs were made earlier, and aren't among the times below.", "known_error": "It missed 5 measured barriers in oxides by 0.42 eV on average (at worst 1.16 too low).", "barrier_eV": 0.66}, {"method": "HSE06", "program": "dft", "how": "r²SCAN's value, plus the change from r²SCAN to HSE06 in self-consistent single points, in 72 sites at 520 eV with one mean-value k-point.", "known_error": "It missed 5 measured barriers in oxides by 0.44 eV on average (at worst 1.17 too low).", "barrier_eV": 0.63}, {"method": "RPA+ on r²SCAN's orbitals", "program": "dft", "how": "r²SCAN's value, plus the change from r²SCAN to exact exchange with random-phase correlation and a local short-range correction, evaluated once on r²SCAN's orbitals. That is for the whole cell of 72 sites at 500 eV, without the cores' correlation, at the one k-point (½, ½, 0).", "known_error": "It missed 5 measured barriers in oxides by 0.47 eV on average (at worst 1.16 too low). Another k-point moved its change by up to 0.24 eV in a test with a small gap, and by 0.03 or less in four others.", "barrier_eV": 0.69, "each_run_with_its_scf": ["21.1 minutes on 32 vCPUs, with 25 GiB", "22.2 minutes on 32 vCPUs, with 25 GiB"]}, {"method": "RPA+ on HSE06's orbitals", "program": "dft", "how": "HSE06's value, plus the change from HSE06 to exact exchange with random-phase correlation and a local short-range correction, evaluated once on HSE06's orbitals. That is for the whole cell of 72 sites at 500 eV, without the cores' correlation, at the one k-point (½, ½, 0).", "known_error": "It missed 5 measured barriers in oxides by 0.47 eV on average (at worst 1.16 too low). Other k-points moved its change by up to 0.05 eV in five hops in Si and Ge.", "barrier_eV": 0.7, "each_run_with_its_scf": ["30.8 minutes on 32 vCPUs, with 36 GiB", "31.9 minutes on 32 vCPUs, with 36 GiB"]}, {"method": "CCSD(T) embedded in RPA+", "program": "dft", "how": "The value in RPA+ on HSE06's orbitals, plus the change when coupled cluster with singles, doubles and perturbative triples replaces it for 57 electrons on and around 1 V and 6 O, in the same cell and at the same k-point. It keeps about 8 to 11 virtual natural orbitals for each occupied one, with an MP2 correction for more. The rest of the crystal stays in RPA+.", "known_error": "It missed 5 measured barriers in oxides by 0.46 eV on average (at worst 1.13 too low). A larger region or more virtual orbitals moved it by up to 0.03 eV in five simple closed-shell hops.", "barrier_eV": 0.73, "each_run_with_its_scf_and_rpa": ["81.4 minutes on 60 vCPUs, with 90 GiB", "115.1 minutes on 60 vCPUs, with 90 GiB"]}], "warnings_in_those_runs": {"correlation_precision": "With these settings, the correlated method runs partly below double precision."}, "structures": {"about": "r²SCAN's places in the smaller cell, in Å, of the atoms near the change, at the minimum and then at the saddle, where like atoms are paired by nearness. The saddle needn't lie beside the minimum, so the arrows needn't show a single hop, and an atom's periodic image may be nearer to the guest than the place that is shown. A star marks CCSD(T)'s region.", "unit_cell_ang": [[4.76, 0.0, 0.0], [0.0, 4.76, 0.0], [0.0, 0.0, 3.2]], "supercell_ang": [[9.52, 0.0, 0.0], [0.0, 9.52, 0.0], [4.76, 4.76, 9.601]], "atoms": ["V* 0.00 0.00 0.00 → 0.00 -0.01 0.80", "O* 0.99 1.52 0.00 → 0.88 1.39 0.09", "O* -1.00 -1.52 0.00 → -0.89 -1.40 0.09", "O* 1.26 -0.76 1.37 → 1.40 -0.89 1.51", "O* -1.27 0.76 1.37 → -1.40 0.88 1.51", "O* 1.26 -0.76 -1.37 → 1.45 -0.86 -1.48", "O* -1.27 0.76 -1.37 → -1.46 0.85 -1.48", "Sn 2.74 0.05 0.00 → 2.71 0.03 -0.09", "Sn -2.74 -0.05 0.00 → -2.71 -0.04 -0.09", "O -0.89 -1.50 3.16 → -0.85 -1.46 3.08", "O 0.89 1.50 3.16 → 0.85 1.45 3.08", "Sn 0.03 -2.55 1.66 → 0.04 -2.72 1.69", "Sn -0.04 2.55 1.67 → -0.04 2.71 1.69", "Sn 0.03 -2.55 -1.67 → 0.05 -2.42 -1.64", "Sn -0.04 2.55 -1.67 → -0.06 2.41 -1.64"]}, "run_times": ["r²SCAN single point, in the DFT code, 2 runs (73 atoms): 15 to 19 s each on 16 vCPUs (AMD EPYC).", "HSE06 single point, in the DFT code, 2 runs (73 atoms): 113 to 139 s each on 16 vCPUs (AMD EPYC).", "RPA+ single point on r²SCAN's orbitals, in the DFT code, 2 runs (73 atoms): 1,267 to 1,332 s each on 32 vCPUs (AMD EPYC).", "RPA+ single point on HSE06's orbitals, in the DFT code, 2 runs (73 atoms): 1,847 to 1,915 s each on 32 vCPUs (AMD EPYC).", "CCSD(T) within RPA+ single point on HSE06's orbitals, in the DFT code, 2 runs (73 atoms): 4,888 to 6,907 s each on 60 vCPUs (Intel Xeon)."]}